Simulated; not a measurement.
{"formula": "K6IBr5", "space_group": "C2/m", "property": "electric field gradients and quadrupole couplings", "method": {"name": "r²SCAN+rVV10", "program": "dft", "known_error": "In our tests on 74 crystals, 83 quadrupole couplings of various elements lay typically 10% from the measured ones, and within 25% four times in five, though small ones can be far off."}, "notes": ["The gradients are for atoms at rest. Vzz is the tensor's principal value of largest size. A coupling is the size of eQVzz/h, for the isotope's tabulated quadrupole moment Q (Stone, IAEA, INDC(NDS)-0833, 2021). A site's number counts its element's sites in the structure's order.", "Spin–orbit coupling is left out, which can move the gradients at and beside I. In our tests it moved some heavy elements' by next to nothing, and Bi's in Bi₂Se₃ by over half.", "The remaining notes are on the crystal's structure and ground state.", "The gap of a halide in r²SCAN+rVV10 is typically 25 to 35% too narrow, by our tests.", "With spin–orbit coupling a gap in r²SCAN+rVV10 is usually too narrow, so it needn't be nearer the real one than the gap without."], "structure": {"cell": {"a": 8.112, "b": 14.046, "c": 8.109, "beta": 109.51}, "sites": [["K", "4i", 0.2597, 0, 0.7445], ["K", "8j", 0.2421, 0.3275, 0.7441], ["I", "2a", 0, 0, 0], ["Br", "2d", 0, 0.5, 0.5], ["Br", "4g", 0, 0.3331, 0], ["Br", "4h", 0, 0.1636, 0.5]], "relaxed_in": "r²SCAN+rVV10", "starting_structure": "a calculated one from the Alexandria database"}, "values": {"sites": {"K1": {"Vzz_1e21_V_per_m2": -0.34, "asymmetry": 0.44, "isotope": "39K", "quadrupole_coupling_size_MHz": 0.495, "highest_NQR_line_MHz": 0.255}, "K2": {"Vzz_1e21_V_per_m2": -0.34, "asymmetry": 0.23, "isotope": "39K", "quadrupole_coupling_size_MHz": 0.5, "highest_NQR_line_MHz": 0.252}, "I": {"Vzz_1e21_V_per_m2": -0.38, "asymmetry": 0.01, "isotope": "127I", "quadrupole_coupling_size_MHz": 6.38, "highest_NQR_line_MHz": 1.91}, "Br1": {"Vzz_1e21_V_per_m2": 1.53, "asymmetry": 0.18, "Vzz_axis": "along b", "isotope": "79Br", "quadrupole_coupling_size_MHz": 11.4, "highest_NQR_line_MHz": 5.75}, "Br2": {"Vzz_1e21_V_per_m2": 1.02, "asymmetry": 0.04, "Vzz_axis": "at 52° to its shortest bond (to K)", "isotope": "79Br", "quadrupole_coupling_size_MHz": 7.61, "highest_NQR_line_MHz": 3.81}, "Br3": {"Vzz_1e21_V_per_m2": 0.92, "asymmetry": 0.42, "Vzz_axis": "along a", "isotope": "79Br", "quadrupole_coupling_size_MHz": 6.88, "highest_NQR_line_MHz": 3.54}}}, "ground_state": {"method": "r²SCAN+rVV10", "program": "dft", "energy_above_hull_meV_per_atom": 5, "magnetic_order": "none"}, "notes_on_the_results": {"notes": ["By Löwdin's projections, Br1's p orbital along the axis of Vzz holds 1.93 electrons, and the two across it 1.93 each on average; Br2's p orbital along the axis of Vzz holds 1.93 electrons, and the two across it 1.93 each on average; Br3's p orbital along the axis of Vzz holds 1.93 electrons, and the two across it 1.93 each on average. These counts move charge from anions to cations, so they compare only between sites with like neighbours, and to about 0.03 electron. In our tests an imbalance of under 0.2 electron followed the gradient poorly."]}, "run_times": {"this_property": ["r²SCAN+rVV10 single point with electric field gradients (12 atoms, 96 k-points): 6 s on 16 vCPUs (AMD EPYC).", "r²SCAN+rVV10 single point (12 atoms, 96 k-points): 29 s on 16 vCPUs (Intel Xeon).", "Together these used 9.3 vCPU-minutes."]}}